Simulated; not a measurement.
{"formula": "Li2MgHfSe4", "space_group": "P2/m", "property": "orbital make-up of the electronic states", "method": {"name": "r²SCAN, with Löwdin's projections of the states", "program": "our DFT code", "known_error": "In our tests on 61 crystals, our DFT code and VASP agreed within 0.05 eV on a centre and 1 point on a share nine times in ten, but another choice of orbitals often changes a share by 10 to 60% of itself, and typically moves a centre by 0.1 eV, or by 0.3 for an early metal's d and 0.7 for a metal's p."}, "notes": ["Our DFT code projects the states on free atoms' orbitals, made orthogonal by Löwdin's method, and our own script averages over energy, so counts and shares are approximate.", "A shell's centre is the mean energy of the middle 80% of its filled states, over all its element's atoms, and its marks are the means around their 10% and 90% points. Its count includes its share of the bonds, so a formally empty shell has one too.", "Energies are from the valence-band top, and states are counted down to −17 eV. A shell may have gaps between its marks, so its centre is a mean and needn't be a level. Weight in a distant band can pull a mark far out, and the centre too.", "The shares of the highest filled and the lowest empty state are means over any states that are degenerate with them. Those within 0.3 eV can differ, since a flatter band nearby can outweigh that state.", "The rest of the states lies in shells that aren't named, such as most elements' outer s, or in no orbital, as between the atoms. Most metals' empty p shells aren't projected on, so their neighbours' counts and shares take in part of that weight.", "These states are calculated without spin–orbit coupling, which would split Hf 5d and Se 4p.", "The remaining notes are on the crystal's structure and ground state.", "The gap in r²SCAN is typically 20 to 30% too narrow, by our tests.", "With spin–orbit coupling a gap in r²SCAN is usually too narrow, so it needn't be nearer the real one than the gap without."], "structure": {"cell": {"a": 6.672, "b": 3.85, "c": 6.752, "beta": 108.84}, "sites": [["Li", "1a", 0, 0, 0], ["Li", "1e", 0.5, 0.5, 0], ["Mg", "1f", 0, 0.5, 0.5], ["Hf", "1g", 0.5, 0, 0.5], ["Se", "2m", 0.2508, 0, 0.7374], ["Se", "2n", 0.2601, 0.5, 0.2575]], "relaxed_in": "r²SCAN", "starting_structure": "a calculated one from the Alexandria database"}, "values": {"filled_shells": {"Hf 5d": {"electrons_per_atom": 2.6, "centre_eV": null, "lower_mark_eV": null, "upper_mark_eV": -1.5}, "Se 4p": {"electrons_per_atom": 5.0, "centre_eV": -2.25, "lower_mark_eV": -4.1, "upper_mark_eV": -0.6}}, "shares_within_0.3_eV_of_the_valence_band_top_percent": {"Se 4p": 97, "Hf 5d": 1, "the rest": 2}, "shares_within_0.3_eV_of_the_conduction_band_bottom_percent": {"Hf 5d": 80, "Se 4p": 11, "the rest": 9}, "shares_of_the_highest_filled_state_percent": {"Se 4p": 98, "the rest": 2}, "shares_of_the_lowest_empty_state_percent": {"Hf 5d": 84, "Se 4p": 7, "the rest": 9}}, "ground_state": {"method": "r²SCAN", "program": "our DFT code", "energy_above_hull_meV_per_atom": 17, "magnetic_order": "none"}, "notes_on_the_results": {"notes": ["Part of Hf 5d lies far down, among the s bands, which pull its lower mark down to −10.6 eV, and can pull its centre too, which comes out at −3.53 eV, so neither is given as a value."]}, "run_times": {"this_property": ["Our DFT code, r²SCAN single point with density of states (8 atoms, 112 k-points, 1,215-point k-mesh for the density of states): 28 s on 16 vCPUs (Intel Xeon)."]}}